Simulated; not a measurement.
{"formula": "Sr2RhTaO6", "space_group": "I4/m", "property": "point defect", "of": {"defect": "La on Sr's site"}, "method": {"name": "r²SCAN supercell at one k-point, searched from several starting structures in PBEsol, corrected for its size, and set against HSE06's band edges", "program": "VASP 6.6.1, with our DFT code for the band edges and the permittivity, and pydefect 0.10.1 for the correction"}, "notes": ["Charges from +1 to −1 were calculated, in a supercell of 60 atoms whose images lie 9.7 Å apart. There, at one mean-value k-point, away from Γ, VASP relaxed ten defect structures with PBEsol, and then, with r²SCAN, the best at each charge that the defect held. A relaxation stops, often at its first step in the second functional, once it is predicted to gain under 4 meV more in the first or 8 meV in the second, and that gain is counted. One that runs out of steps may have up to 50 meV left. The size correction (after Kumagai and Oba) uses a static permittivity of 18 to 21 by axis.", "Only the nearest neighbours are listed, so longer bonds may be left out. In such a compound of Rh and Ta, HSE06's gap may be too wide as well as too narrow, and the levels' depths err with it. The edges' error also passes into the formation energies of charged states, and of those with a shallow or localised carrier.", "The remaining notes are on the crystal's structure and ground state.", "In our tests on compounds of Rh, Ir, Pd, Pt or Au with oxygen or a halogen, the gap in r²SCAN was typically 30 to 50% narrower than HSE06's, which may itself be too wide."], "caution": "Some of these results are doubtful; see the notes after them.", "structure": {"cell": {"a": 5.593, "c": 8.001}, "sites": [["Sr", "4d", 0, 0.5, 0.25], ["Rh", "2a", 0, 0, 0], ["Ta", "2b", 0, 0, 0.5], ["O", "4e", 0, 0, 0.2534], ["O", "8h", 0.2157, 0.2913, 0]], "relaxed_in": "r²SCAN", "starting_structure": "a calculated one, made by putting other elements into a structure from the Materials Project or the Crystallography Open Database and relaxing it with the learned potential PET-OMat"}, "values": {"host_band_gap_eV": 3.02, "stable_charges": [1], "further_charges_may_be_stable": true, "transition_levels": [], "formation_energy_with_fermi_level_at_valence_band_top_eV": {"+1": -1.2}, "formation_energy_with_fermi_level_in_mid_gap_eV": 0.31, "growth_for_these_energies": {"favours_the_defect": "most", "chemical_potentials_from_elements_at_0_K_eV": {"La": -7.04, "Sr": -5.06}, "in_equilibrium_with": ["elemental Rh", "solid LaRhO₃ from the Materials Project", "solid La₃TaO₇ from the Materials Project", "solid LaTaO₄ from the Materials Project"]}}, "ground_state": {"method": "r²SCAN", "program": "our DFT code", "energy_above_hull_meV_per_atom": 0, "magnetic_order": "none"}, "notes_on_the_results": {"notes": ["Aligned by the mean electrostatic potential, HSE06's valence-band top lies 0.98 eV below r²SCAN's, and its conduction-band bottom 0.54 eV above r²SCAN's, whose gap is 1.50 eV with the supercell's settings. These values leave out spin–orbit coupling, which narrows the ground state's gap by 0.04 eV. Unless it is said below, a deep level stays put while those edges move, so its depth changes by that edge's shift.", "It isn't known whether the defect can turn negative.", "At a charge of +1, it has 12 O at 2.52 to 3.02 Å, where Sr had 12 O at 2.61 to 3.03 Å. At a charge of 0 the defect has the localised electron. 60% of its orbital is on one Rh, with 14% in all on two O nearby. The Rh's 6 bonds to O, of 2.03 Å, lengthen by between 0.02 and 0.18 Å.", "The following capture's numbers are only for information, and aren't settled, since the energy of one of its two charges isn't. At a charge of 0 the defect can capture a hole from the valence-band top, which frees 2.73 eV. The atoms then move, by 2.1 amu^½ Å in mass-weighted distance, and give 1.04 eV to phonons, so the emission peaks at 1.69 eV. Of that relaxation, 0.24 eV is the correction for the cell's size, mostly for the ions' polarisation beyond it. The motion and its forces are only those within the cell. By the forces that set off that motion, the phonons' mean energy is 74 meV, and so the Huang–Rhys factor is 14. That makes the band 0.65 eV wide at half its height in the cold, and 0.69 eV at 300 K. The two states' parabolas cross 0.68 eV up, which is the classical barrier to capture without light. Any error in HSE06's gap passes into these energies.", "Where La has a partly filled d or f shell, its levels are less sure, since r²SCAN misplaces such a shell. At a charge of −1 the extra electrons spread widely from each of the search's usual starting structures that settled in PBEsol, whose conduction band lies too low. So four distorted starting structures were relaxed again at a k-point where that band lies 0.31 eV higher. None gave a settled structure with those electrons localised in the gap. A DX centre isn't ruled out.", "An electron traps itself beside it by 0.29 eV, and in the perfect crystal by 0.18 eV, so the defect hardly binds it, and the energy and levels at a charge of 0 aren't counted.", "These numbers aren't settled, and are only for information. With the Fermi level at the valence-band top, the formation energy came out at 1.53 eV at a charge of 0. A localised carrier's energy is from an orbital of the distorted cell without it, and moves with its band edge from r²SCAN to HSE06. Counted from the valence-band top, the runs put the level (+1/0) at 2.73 eV.", "O₂ is taken as no richer than at 1000 K and 1 bar, and all else is at 0 K. With the Fermi level less than 1.20 eV above the valence-band top its energy is below zero, so it would form until it had pushed the Fermi level back.", "Another form of this crystal is 1 meV per atom lower, so this one may be unstable to a distortion that this supercell can't hold."], "on_the_method": {"known_error": "Twenty donors' levels were 0.15 eV from measured ones on average, but the seven deeper than 0.1 eV were 0.4 off and the worst 1.4; formation energies were 0.5 eV off for Schottky and Frenkel pairs, nearly all in halides, and a like calculation of neutral oxygen vacancies was 0.8 eV off."}}, "run_times": {"this_property": ["Our DFT code, HSE06 single point with band energies (10 atoms, 4×4×4 k-mesh, bands at 3 k-points): 24 s on 16 vCPUs (AMD EPYC).", "Our DFT code, r²SCAN single point with band energies (10 atoms, 6×6×6 k-mesh, bands at 4 k-points): 12 s on 4 vCPUs (AMD EPYC).", "Our DFT code, r²SCAN DFPT Γ-point phonons, permittivity and Born charges with their ground state (10 atoms, 5×5×5 k-mesh, further k-points of its own for the field's response): 26 s on 16 vCPUs (AMD EPYC).", "pydefect, finite-size charge corrections, 18 runs: 2 to 3 s each on 4 vCPUs (AMD EPYC), summing to 40 s.", "Its runs, timed or not, include those on the perfect crystal, and any on an element, but not those behind its hull of competing phases."]}}